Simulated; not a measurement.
{"formula": "Y7Rh2Se2", "space_group": "Imm2", "property": "Bader charges", "method": {"name": "r²SCAN, with Bader's analysis of the density", "program": "our DFT code", "known_error": "In our tests on over 100 crystals, our DFT code's and VASP's mean charges of an element differed by 0.01 e in the median, and by about 0.3 e at most, in perchlorates, where our DFT code's match a calculation with all the electrons."}, "notes": ["Sites are numbered by element in the order of the structure's list, and are given only where an element's atoms differ by 0.05 e or more.", "A Bader charge is not an oxidation state: in a salt it's usually smaller, and in an alloy it also counts how the atoms share the space.", "Our own script averages the atoms' charges, and gives any maximum of the density on a bond between two like atoms of a non-metal or metalloid to those atoms.", "Electrons between the atoms, as in an electride, count as an atom's unless the density has a maximum there."], "values": {"mean_charges_e": {"Y": 1.3, "Rh": -2.92, "Se": -1.64}, "charges_of_unlike_sites_e": {"Y1": 1.05, "Y2": 1.48, "Y3": 1.23, "Y4": 1.32}, "mean_basin_volumes_Å3": {"Y": 19.6, "Rh": 37.5, "Se": 32.4}}, "structure": {"cell": {"a": 3.895, "b": 15.289, "c": 9.289}, "sites": [["Y", "2a", 0, 0, 0], ["Y", "4d", 0, 0.1232, 0.404], ["Y", "4d", 0, 0.3169, 0.6152], ["Y", "4d", 0, 0.3612, 0.2512], ["Rh", "4d", 0, 0.2415, 0.9206], ["Se", "2a", 0, 0, 0.653], ["Se", "2b", 0, 0.5, 0.7516]], "relaxed_in": "r²SCAN", "starting_structure": "a calculated one, made by putting other elements into a structure from the Materials Project or the Crystallography Open Database and relaxing it with the learned potential PET-OMat"}, "ground_state": {"method": "r²SCAN", "program": "our DFT code", "energy_above_hull_meV_per_atom": 14, "magnetic_order": "none"}, "run_times": {"this_property": ["Our DFT code, r²SCAN single point with Bader charges (11 atoms, 320 k-points): 83 s on 4 vCPUs (AMD EPYC)."]}}